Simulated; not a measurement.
{"formula": "Rb2K3RuO6", "space_group": "C2/m", "property": "effective masses", "method": {"name": "r²SCAN without spin–orbit coupling or phonons, as the bare bands' conductivity masses, averaged over each edge's carriers at 300 K", "program": "The DFT code and BoltzTraP2 26.3.1"}, "notes": ["A carrier's mass is the harmonic mean over directions.", "The distance to the next band is the least at one k-point, among the states within 0.1 eV of the edge.", "The moments are held in their order, which a real crystal may have lost at 300 K. Another order, even of nearly the same energy, can halve or double a heavy mass.", "The remaining notes are on the crystal's structure and ground state.", "r²SCAN can choose the wrong magnetic order, or give one to a crystal that really has none."], "caution": "Some of these results are doubtful; see the notes after them.", "structure": {"cell": {"a": 6.533, "b": 11.317, "c": 6.122, "beta": 110.93}, "sites": [["Rb", "4g", 0, 0.1668, 0], ["K", "2c", 0, 0, 0.5], ["K", "4h", 0, 0.3392, 0.5], ["Ru", "2b", 0, 0.5, 0], ["O", "4i", 0.3267, 0, 0.1861], ["O", "8j", 0.1845, 0.3798, 0.198]], "relaxed_in": "r²SCAN", "starting_structure": "a calculated one from the Alexandria database"}, "values": {"electron_mass_mₑ": 7.3, "electron_masses_by_direction_mₑ": {"at 4° from a": 3.5, "at 4° from the normal to the ab plane": 14, "along b": 18}, "electron_density_of_states_mass_mₑ": 8.3, "effective_density_of_conduction_states_at_300_K_per_cm3": 6e+20, "distance_to_the_next_conduction_band_of_its_spin_eV": 0.01, "hole_mass_mₑ": 11, "hole_masses_by_direction_mₑ": {"along b": 7.7, "at 15° from the normal to the bc plane": 7.9, "at 15° from c": 36}, "hole_density_of_states_mass_mₑ": 13, "effective_density_of_valence_states_at_300_K_per_cm3": 1.1e+21, "distance_to_the_next_valence_band_of_its_spin_eV": 0.55}, "ground_state": {"method": "r²SCAN", "program": "dft", "energy_above_hull_meV_per_atom": 80, "magnetic_order": "antiferromagnetic"}, "notes_on_the_results": {"notes": ["The gap of these bands, 0.15 eV, is well under HSE06's, 1.45, but HSE06 can overstate the gaps of such compounds, so either may be the nearer.", "The real crystal may be a metal, without these band edges.", "The magnetic cell is twice as large as the crystal's primitive cell. That folds the bands, so the next band can be the same one, brought from another wavevector.", "The remaining notes are on the crystal's structure and ground state.", "Without a U, the gap in r²SCAN of a compound with moments on an open d shell can be several times too narrow.", "The ground state leaves out spin–orbit coupling, which is strong on Ru, and can change or remove the moments, and with them the order and any gap."], "on_the_method": {"known_error": "We have no test on magnets or on bands as narrow as its electrons' and holes', whose masses depend strongly on the functional, and whose real carriers often hop as small polarons."}}, "run_times": {"this_property": ["r²SCAN single point with band energies, 5 runs (24 atoms, 256 k-points, spin-polarised): from 35 s (bands at 2 k-points) to 2.5 min (bands at 320 k-points) on 16 vCPUs (Intel Xeon), summing to 7.8 min.", "BoltzTraP2, band interpolation and Boltzmann transport (24 atoms, 10 bands, 296 irreducible k-points): 4 s on 4 vCPUs (Intel Xeon).", "Together these used 2.1 vCPU-hours."]}}